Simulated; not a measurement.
{"formula": "ScAlCr2O6", "space_group": "R3", "property": "effective masses", "method": {"name": "r²SCAN+U without spin–orbit coupling or phonons, as the bare bands' conductivity masses, averaged over each edge's carriers at 300 K", "program": "The DFT code and BoltzTraP2 26.3.1"}, "notes": ["A carrier's mass is the harmonic mean over directions.", "The distance to the next band is the least at one k-point, among the states within 0.1 eV of the edge.", "A density-of-states mass is that of one band with both spins which would hold as many carriers.", "The moments are held in their order, which a real crystal may have lost at 300 K. Another order, even of nearly the same energy, can halve or double a heavy mass.", "These masses can depend strongly on the U, and with the same U two codes differed by a quarter in one of our tests. Real carriers in such a crystal may hop as small polarons, which are left out.", "Coordinates of k are in the reciprocal axes of the conventional cell.", "The remaining notes are on the crystal's structure and ground state.", "In our tests on oxides, the gap in r²SCAN with a U missed measured ones by 0.5 eV on average, and was about as often too wide as too narrow.", "r²SCAN+U can choose the wrong magnetic order, or give one to a crystal that really has none."], "caution": "Some of these results are doubtful; see the notes after them.", "values": {"electron_mass_mₑ": 2.5, "electron_masses_by_direction_mₑ": {"in the ab plane": 2.3, "along c": 3.1}, "electron_density_of_states_mass_mₑ": 4.6, "effective_density_of_conduction_states_at_300_K_per_cm3": 2.5e+20, "conduction_bottom_at": "zone-boundary point k = (0, 0.5, 1)", "distance_to_the_next_conduction_band_of_its_spin_eV": 0.19, "distance_to_the_conduction_bottom_of_the_other_spin_eV": 0.48, "hole_mass_mₑ": 5.7, "hole_masses_by_direction_mₑ": {"in the ab plane": 7.7, "along c": 3.7}, "hole_density_of_states_mass_mₑ": 12, "effective_density_of_valence_states_at_300_K_per_cm3": 1.1e+21, "valence_top_at": "near k = (0.39, 0.27, 0)", "distance_to_the_next_valence_band_of_its_spin_eV": 0.03, "distance_to_the_valence_top_of_the_other_spin_eV": 1.33}, "structure": {"cell": {"a": 5.021, "c": 13.595}, "sites": [["Sc", "3a", 0, 0, 0], ["Al", "3a", 0, 0, 0.4916], ["Cr", "3a", 0, 0, 0.2907], ["Cr", "3a", 0, 0, 0.795], ["O", "9b", 0.0152, 0.7173, 0.3938], ["O", "9b", 0.023, 0.3464, 0.5542]], "relaxed_in": "r²SCAN+U (U = 1 eV on Cr)", "starting_structure": "a calculated one from the Alexandria database"}, "ground_state": {"method": "r²SCAN+U", "program": "dft", "energy_above_hull_meV_per_atom": 45, "magnetic_order": "ferromagnetic"}, "notes_on_the_results": {"on_the_method": {"known_error": "We have no test on magnets or on bands as narrow as its holes', whose masses depend strongly on the functional and the U, and whose real carriers often hop as small polarons."}}, "run_times": {"this_property": ["r²SCAN+U single point with band energies, 6 runs (10 atoms, 8×8×8 k-mesh, spin-polarised): from 9 s (bands at 1 k-point) to 28 s (bands at 320 k-points) on 16 vCPUs (AMD EPYC), summing to 1.9 min.", "BoltzTraP2, band interpolation and Boltzmann transport (10 atoms, 7 bands, 603 irreducible k-points): 11 s on 4 vCPUs (Intel Xeon).", "Together these used 31 vCPU-minutes."]}}